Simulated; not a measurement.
{"formula": "FeCr2SeS3", "space_group": "Cm", "property": "piezoelectric response", "method": {"name": "r²SCAN+U (U = 1 eV on Cr and 2.5 eV on Fe), from the Berry phases and stresses of strained cells, the Born charges and the vibrations at Γ, at 0 K, with those charges from Berry phases, and with the electronic permittivity in HSE06, in its magnetic order", "program": "dft", "known_error": "In our tests of r²SCAN on three crystals like wurtzite, d₃₃ was 2 to 20% from the measured one, and a soft crystal's coefficients, or those whose electrons' and atoms' parts largely cancel, can be much further off; none of those tests was on a magnet or was in r²SCAN+U."}, "notes": ["Perturbation theory here doesn't take r²SCAN with spin, so the electronic permittivity, on which k² and g rest in part, is HSE06's. In our tests HSE06's electronic permittivity was 5% below the measured one in MnO, and 7 to 25% below PBEsol+U's in four oxides.", "The coefficients are the independent ones of one domain, in Voigt's notation, with x along a and y in the plane of a and b. e is for a held strain, and d for a free crystal. Both change sign in the inverted crystal.", "The remaining notes are on the crystal's structure and ground state.", "r²SCAN's large moments can open a gap in a chalcogenide or pnictide of Fe, Co or Ni that is really a metal, as FeSe is, though a real gap may also be over twice as wide.", "r²SCAN can choose the wrong magnetic order, or give one to a crystal that really has none."], "caution": "Some of these results are doubtful; see the notes after them.", "structure": {"cell": {"a": 13.219, "b": 3.511, "c": 6.106, "beta": 119.39}, "sites": [["Fe", "2a", 0, 0, 0], ["Cr", "2a", 0.2519, 0, 0.2832], ["Cr", "2a", 0.7305, 0, 0.7312], ["Se", "2a", 0.365, 0, 0.0497], ["S", "2a", 0.1245, 0, 0.4559], ["S", "2a", 0.6291, 0, 0.9757], ["S", "2a", 0.8585, 0, 0.5576]], "relaxed_in": "r²SCAN", "starting_structure": "a calculated one from the Alexandria database"}, "values": {"largest_longitudinal_e_C_per_m2": 0.09, "largest_longitudinal_d_pC_per_N": 1.7, "largest_shear_d_pC_per_N": 5.3, "size_of_hydrostatic_d_pC_per_N": 0.5, "largest_longitudinal_g_mV_m_per_N": 13.2, "largest_thickness_coupling_k2_percent": 0.1, "largest_shear_thickness_coupling_k2_percent": 0.5, "largest_clamped_film_e31f_C_per_m2": 0.19, "largest_harvesting_figure_GPa": 0.27, "e_C_per_m2": {"e11": 0.09, "e12": 0.03, "e13": -0.06, "e15": -0.01, "e24": 0.0, "e26": -0.14, "e31": 0.06, "e32": 0.02, "e33": -0.05, "e35": -0.02}, "d_pC_per_N": {"d11": 1.2, "d12": 0.2, "d13": -1.1, "d15": -0.3, "d24": -0.2, "d26": -5.3, "d31": 0.9, "d32": 0.2, "d33": -0.8, "d35": -0.5}, "elastic_constants_GPa": {"C11": 106, "C12": 34.6, "C13": 50.8, "C22": 157, "C23": 50.5, "C33": 125, "C44": 56.7, "C55": 47.2, "C66": 26.2, "C15": -3.7, "C25": 3.6, "C35": -7.4, "C46": -1.5}}, "ground_state": {"method": "r²SCAN", "program": "dft", "energy_above_hull_meV_per_atom": 33, "magnetic_order": "ferrimagnetic", "kind_of_order_is_decided_in_this_method": false}, "notes_on_the_results": {"notes": ["Those differ slightly, which adds to the error of any difference between the runs, and can by itself fail a check.", "In r²SCAN the gap is under 0.3 eV, so the crystal was relaxed again in r²SCAN+U, with a U of 1 eV on Cr and 2.5 eV on Fe. These results are for that crystal, and the structure that is given is the one from which it began. The new cell is 3.5% larger, and its gap on the k-mesh is 0.92 eV.", "The longitudinal e is largest in size along (x, y, z) = (1.00, 0.00, 0.08), at +0.09 C/m². Of that, +0.02 comes from the electrons with the atoms held, and +0.07 from the atoms' shifts, to which the vibration at 209 cm⁻¹ (37% S, 34% Se and 26% Cr, by kinetic energy) gives +0.17.", "A plate's most nearly longitudinal thickness vibration has a coupling k² of up to 0.1%, with the plate's normal along (x, y, z) = (1.00, 0.00, 0.07). Along it, the static permittivity with the cell held is 13.2, and the stiffness against stretching is 105 GPa. A shear thickness vibration's k² is up to 0.5%, with the normal along b. Its motion is along (x, y, z) = (1.00, 0.00, 0.05), with an e of 0.14 C/m² in size and a stiffness at zero field of 26.2 GPa. The static permittivity along that normal is 15.5.", "In a film that its substrate holds in the plane, the transverse coefficient e₃₁,f, which is the charge on its faces for a stretch in the plane, is up to 0.19 C/m² in size, with the film's normal along (x, y, z) = (0.53, 0.83, 0.15). With that normal, e₃₁,f is +0.19 C/m² for a stretch along (x, y, z) = (0.84, −0.54, 0.00), against 0.00 for one across that. Of the +0.19, 0.00 comes from the electrons with the atoms held, and +0.19 from the atoms' shifts, to which the vibration at 223 cm⁻¹ (90% S, by kinetic energy) gives +0.25. The harvesting figure e₃₁,f²/ε is up to 0.27 GPa, with the normal along (x, y, z) = (0.55, 0.82, 0.16), where the film's relative permittivity is 14.8.", "In size, the largest longitudinal d is 1.7 pC/N, along (x, y, z) = (0.52, 0.85, 0.00). The largest voltage coefficient g of a plate with electrodes on its faces, which is d over the free crystal's permittivity, both along its normal, is 13.2 mV m/N, along (x, y, z) = (−0.53, 0.84, 0.07). The largest shear coefficient of any cut is 5.3 pC/N in size, with the field along b, and the shear in a plane that contains the field. The hydrostatic coefficient, which is the polarisation that an equal pressure on all sides gives, is 0.5 pC/N in size.", "For comparison, the crystal was relaxed again and calculated wholly in PBEsol, with a U of 2.8 eV on Cr and 3.5 eV on Fe. Against the new cell's, its volume there is 3.2% smaller. Its gap on the k-mesh is then 0.37 eV. That gives a largest longitudinal e of 0.11 C/m² and d of 1.6 pC/N. That relaxation, and any run in PBEsol with phonons or Berry phases, count in this record's times, but not in its values.", "The remaining notes are on the crystal's structure and ground state.", "Another structure of this formula, one from the Materials Project in space group Imm2, lies 31 meV per atom below the crystal.", "The magnetic order is undecided, since the lowest states are too close to rank with confidence.", "The gap depends on the order: in r²SCAN and on the same k-points, another state, with opposed spins and no net moment, has a gap of 0.50 eV."]}, "run_times": {"this_property": ["r²SCAN+U single point (7 atoms, 80 k-points, spin-polarised): 32 s on 4 vCPUs (AMD EPYC).", "r²SCAN+U search for the lowest filling of the orbitals, 2 runs (7 atoms, 30 k-points, spin-polarised, light settings): 12 s to 1.8 min each on 4 vCPUs.", "r²SCAN+U single point, 4 runs (7 atoms, spin-polarised): from 7 s (48 k-points, light settings) to 28 s (288 k-points) on 4 vCPUs, summing to 59 s.", "r²SCAN+U single point (7 atoms, 384 k-points, spin-polarised): 18 s on 16 vCPUs (Intel Xeon).", "r²SCAN+U relaxation (7 atoms, 160 k-points, spin-polarised, 6 steps): 30 s on 16 vCPUs (Intel Xeon).", "r²SCAN+U single point with band energies, 2 runs (7 atoms, 288 k-points, spin-polarised): 13 s (bands at 42 k-points) and 19 s (bands at 285 k-points) on 16 vCPUs (AMD EPYC).", "r²SCAN+U finite-difference Γ-point phonons with their ground state (7 atoms, 200 k-points, spin-polarised): 2.7 min on 16 vCPUs (AMD EPYC).", "r²SCAN+U single point with Berry-phase polarisation, 38 runs (7 atoms, spin-polarised): from 18 s (600 k-points) to 3.4 min (726 k-points) on 16 vCPUs, summing to 32 min.", "HSE06 single point (7 atoms, 60 k-points, spin-polarised): 38 min on 16 vCPUs (AMD EPYC).", "HSE06 DFPT permittivity and Born charges with their ground state (7 atoms, 60 k-points, further k-points of its own for the field's response, spin-polarised): 9.2 min on 16 vCPUs (AMD EPYC).", "PBEsol+U single point, 14 runs (7 atoms, spin-polarised): from 5 s (48 k-points, light settings) to 28 s (384 k-points) on 4 vCPUs, summing to 3.0 min.", "PBEsol+U search for the lowest filling of the orbitals, 2 runs (7 atoms, 30 k-points, spin-polarised, light settings): 7 to 43 s each on 4 vCPUs (AMD EPYC).", "PBEsol+U relaxation (7 atoms, 135 k-points, spin-polarised, 6 steps): 23 s on 4 vCPUs (AMD EPYC).", "PBEsol+U single point with band energies (7 atoms, 324 k-points, bands at 279 k-points, spin-polarised): 11 s on 16 vCPUs (AMD EPYC).", "PBEsol+U single point with band energies (7 atoms, 324 k-points, bands at 76 k-points, spin-polarised): 29 s on 4 vCPUs (AMD EPYC).", "PBEsol+U DFPT Γ-point phonons, permittivity and Born charges with their ground state (7 atoms, 200 k-points, 480-point k-mesh for the field's response in a reduced basis, 2,800-point k-mesh for the sum of the electric susceptibility, spin-polarised): 6.5 min on 16 vCPUs (AMD EPYC).", "PBEsol+U single point with Berry-phase polarisation, 9 runs (7 atoms, 1,352 k-points, spin-polarised): 22 to 57 s each on 16 vCPUs, summing to 5.8 min.", "Together these used 26 vCPU-hours."]}}